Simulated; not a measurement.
{"formula": "CuNi2IrO6", "space_group": "R3", "property": "phonon spectrum", "method": {"name": "harmonic phonons by finite displacements in r²SCAN+U", "program": "The DFT code for the forces and phonopy 4.13 for the dynamical matrices, with our own scripts for the force constants, their interpolation and the sums", "known_error": "In our tests on crystals that r²SCAN makes magnetic metals, the highest optical frequency at Γ, without any longitudinal shift, was typically 4% from the measured one and at worst 19% (12 crystals), but it gave a stable ferromagnet (hcp Co) a large imaginary mode in two programs. Those tests had phonopy's usual interpolation, and not this one, which hasn't been tested against measurement. It's least sure for the softest sound waves, which it can make too stiff or too soft, and so for the displacements, above all in layers, chains or molecules."}, "notes": ["The force constants are from frozen waves at 4 distinct wavevectors, on a superlattice that is at least 10 Å across.", "The electrons are smeared by 0.15 eV, which weakens any anomaly that comes from the Fermi surface.", "The sums over the modes are given whether or not the crystal survives to each temperature, and leave out anharmonicity, thermal expansion, the electrons' part and the spins' part.", "The forces are those of its calculated ferrimagnetic order at 0 K.", "The k-points can move a metal's low modes far: in our tests a denser mesh raised one by half in one metal, and made a large imaginary one real in another.", "An instability that the Fermi surface causes between the calculated wavevectors could be missed, as could a weak one to a uniform strain.", "The Debye temperature is that of a Debye spectrum with the same mean frequency, and can lie far from the usual one, which rests on the sound waves.", "Wavevectors q are in the reciprocal axes of the conventional cell.", "The values leave out spin–orbit coupling.", "The remaining notes are on the crystal's structure and ground state.", "r²SCAN binds monovalent Cu in oxides too weakly against divalent Cu and the metal, by about 0.1 eV for each Cu atom in our test against measurement. So it makes Cu₂O unstable against CuO and Cu, though the real one is stable.", "The magnetic orders were compared without spin–orbit coupling, which is strong on Ir, and can change which is lowest.", "r²SCAN+U can choose the wrong magnetic order, or give one to a crystal that really has none."], "caution": "Some of these results are doubtful; see the notes after them.", "values": {"has_imaginary_modes": false, "highest_frequency_cm-1": 637, "optical_frequencies_at_gamma_cm-1": [165, 206, 206, 213, 228, 228, 254, 254, 270, 306, 306, 324, 345, 345, 421, 427, 427, 457, 488, 488, 496, 520, 520, 560, 601, 601, 636], "frequencies_at_zone_boundary_cm-1": {"q = (0, 0, 3/2)": [93, 93, 149, 149, 156, 166, 202, 238, 244, 244, 261, 261, 325, 325, 353, 353, 362, 388, 425, 425, 466, 481, 481, 493, 540, 540, 580, 599, 599, 616], "q = (1/2, 0, 1/2)": [100, 108, 130, 143, 165, 176, 219, 225, 240, 244, 252, 258, 300, 307, 339, 364, 377, 393, 419, 436, 461, 472, 489, 496, 540, 542, 563, 599, 608, 631], "q = (0, 1/2, 1)": [106, 119, 148, 159, 166, 176, 190, 205, 210, 238, 274, 285, 310, 316, 339, 354, 365, 386, 428, 437, 481, 491, 498, 503, 535, 550, 575, 591, 611, 621]}, "dispersion_cm-1": {"(ζ, 0, 0)": {"ζ = 0": [0, 0, 0, 165, 206, 206, 213, 228, 228, 254, 254, 270, 306, 306, 324, 345, 345, 421, 427, 427, 457, 488, 488, 496, 520, 520, 560, 601, 601, 636], "ζ = 3/4*": [91, 95, 139, 157, 168, 173, 207, 217, 231, 249, 258, 272, 312, 324, 341, 355, 366, 390, 426, 437, 468, 480, 488, 495, 531, 546, 569, 596, 603, 626], "ζ = 3/2": [106, 119, 148, 159, 166, 176, 190, 205, 210, 238, 274, 285, 310, 316, 339, 354, 365, 386, 428, 437, 481, 491, 498, 503, 535, 550, 575, 591, 611, 621]}, "(ζ, ζ, 0)": {"ζ = 0": [0, 0, 0, 165, 206, 206, 213, 228, 228, 254, 254, 270, 306, 306, 324, 345, 345, 421, 427, 427, 457, 488, 488, 496, 520, 520, 560, 601, 601, 636], "ζ = 1/3*": [111, 125, 135, 144, 161, 178, 191, 216, 235, 248, 258, 268, 305, 322, 336, 362, 370, 390, 425, 436, 474, 483, 492, 501, 537, 553, 562, 593, 607, 630], "ζ = 1/2": [106, 119, 148, 159, 166, 176, 190, 205, 210, 238, 274, 285, 310, 316, 339, 354, 365, 386, 428, 437, 481, 491, 498, 503, 535, 550, 575, 591, 611, 621]}, "(0, 0, ζ)": {"ζ = 0": [0, 0, 0, 165, 206, 206, 213, 228, 228, 254, 254, 270, 306, 306, 324, 345, 345, 421, 427, 427, 457, 488, 488, 496, 520, 520, 560, 601, 601, 636], "ζ = 3/4*": [55, 61, 101, 165, 173, 183, 206, 235, 238, 258, 264, 267, 305, 323, 336, 341, 358, 408, 424, 430, 464, 480, 486, 493, 525, 539, 568, 593, 604, 628], "ζ = 3/2": [93, 93, 149, 149, 156, 166, 202, 238, 244, 244, 261, 261, 325, 325, 353, 353, 362, 388, 425, 425, 466, 481, 481, 493, 540, 540, 580, 599, 599, 616]}}, "density_of_states": {"bin_width_cm-1": 40, "percent_of_modes": [0, 1, 5, 7, 8, 9, 9, 6, 7, 7, 7, 5, 9, 7, 6, 7]}, "mean_frequency_cm-1": 354, "mean_frequency_by_element_cm-1": {"Cu": 203, "Ni": 239, "Ir": 196, "O": 443}, "debye_temperature_of_the_mean_frequency_K": 678, "widest_gap_cm-1": 16, "branch_groups": [{"branches": 12, "range_cm-1": [0, 285], "kinetic_energy_percent": {"Ni": 42, "Cu": 23, "Ir": 21, "O": 14}}, {"branches": 8, "range_cm-1": [296, 441], "kinetic_energy_percent": {"O": 87}}, {"branches": 4, "range_cm-1": [457, 503], "kinetic_energy_percent": {"O": 91}}, {"branches": 6, "range_cm-1": [519, 637], "kinetic_energy_percent": {"O": 96}}], "zero_point_energy_meV_per_atom": 65.8, "vibrational_free_energy_meV_per_atom": {"50 K": 66, "100 K": 65, "200 K": 57, "298 K": 42, "600 K": -40, "1000 K": -205}, "vibrational_entropy_J_per_K_mol_atoms": {"50 K": 0.8, "100 K": 3.6, "200 K": 11.2, "298 K": 18.1, "600 K": 33.2, "1000 K": 45.3}, "isochoric_heat_capacity_J_per_K_mol_atoms": {"50 K": 2.0, "100 K": 6.9, "200 K": 15.1, "298 K": 19.3, "600 K": 23.3, "1000 K": 24.3}, "isochoric_specific_heat_at_298_K_J_per_g_K": 0.411, "mean_on_site_force_constant_N_per_m": {"Cu": 175, "Ni": 225, "Ir": 625, "O": 200}, "rms_displacement_along_one_axis_at_298_K_Å": {"Cu": 0.067, "Ni": 0.063, "Ir": 0.052, "O": 0.072}, "rms_displacement_along_one_axis_at_0_K_Å": {"Cu": 0.039, "Ni": 0.037, "Ir": 0.025, "O": 0.053}, "rms_displacement_by_axis_at_298_K_Å": {"Cu": {"c": 0.072, "perpendicular to c": 0.065}, "Ni": {"c": 0.066, "perpendicular to c": 0.062}, "Ir": {"c": 0.053, "perpendicular to c": 0.051}, "O": {"c": 0.076, "perpendicular to c": 0.071}}}, "structure": {"cell": {"a": 5.045, "c": 13.632}, "sites": [["Cu", "3a", 0, 0, 0], ["Ni", "3a", 0, 0, 0.2015], ["Ni", "3a", 0, 0, 0.7081], ["Ir", "3a", 0, 0, 0.5083], ["O", "9b", 0.0018, 0.6996, 0.602], ["O", "9b", 0.0142, 0.3614, 0.7715]], "relaxed_in": "r²SCAN+U (U = 2.4 eV on Ni)", "starting_structure": "a calculated one from the Alexandria database"}, "ground_state": {"method": "r²SCAN+U", "program": "dft", "energy_above_hull_meV_per_atom": 64, "magnetic_order": "ferrimagnetic"}, "notes_on_the_results": {"notes": ["For the interpolation, each force constant is shared among its pair's periodic images, with weights that fall as the seventh power of their distance, and the shares are then adjusted to meet Born and Huang's conditions of rotational invariance and zero stress. That leaves the modes at the superlattice's own wavevectors as they were calculated.", "The zone's boundary is listed only where a wave doubles the cell. The softest mode there has 58% of its kinetic energy on Ir, 20% on Ni and 19% on O, and moves the atoms mostly perpendicular to c.", "It's calculated as a metal, without LO–TO splitting, so if the real crystal has a gap, the top of each band of modes may be too low.", "The dispersion's lines are in the reciprocal axes of the conventional cell, and run from Γ up to the wave that doubles the primitive cell. A point with * is interpolated, which is least sure for the lowest branches, and can make a real mode imaginary, or an imaginary one real.", "The remaining notes are on the crystal's structure and ground state.", "The crystal comes out as a metal with its U, which suits insulators: a U favours moments, and an order of charges or orbitals that would open a gap can be missed.", "Spin–orbit coupling takes the ground state's density of states at the Fermi level from 0.17 to 0.22 per eV per atom."]}, "run_times": {"this_property": ["r²SCAN+U single point, 93 runs (spin-polarised): from 29 s (10 atoms, 784 k-points) to 5.8 min (20 atoms, 392 k-points) on 16 vCPUs (Intel Xeon), summing to 3.7 h.", "phonopy, phonon spectrum and thermal properties from given force constants (10 atoms): 2 s on 4 vCPUs (AMD EPYC).", "phonopy, phonon spectrum and thermal properties from given force constants (10 atoms): 3 s on 1 vCPU (Intel Xeon).", "phonopy, phonon density of states from given force constants (10 atoms): 1 s on 1 vCPU (Intel Xeon).", "phonopy, phonon dispersion from given force constants (10 atoms): 1 s on 1 vCPU (Intel Xeon).", "Together these used 60 vCPU-hours."]}}